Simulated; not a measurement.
{"formula": "TiNbMn4", "space_group": "R3m", "property": "Bader charges", "method": {"name": "r²SCAN, with Bader's analysis of the density", "program": "our DFT code", "known_error": "In our tests on over 100 crystals, our DFT code's and VASP's mean charges of an element differed by 0.01 e in the median, and by about 0.3 e at most, in perchlorates, where our DFT code's match a calculation with all the electrons."}, "notes": ["Sites are numbered by element in the order of the structure's list, and are given only where an element's atoms differ by 0.05 e or more.", "A Bader charge is not an oxidation state: in a salt it's usually smaller, and in an alloy it also counts how the atoms share the space.", "Our own script averages the atoms' charges, and gives any maximum of the density on a bond between two like atoms of a non-metal or metalloid to those atoms.", "Electrons between the atoms, as in an electride, count as an atom's unless the density has a maximum there.", "The remaining notes are on the crystal's structure and ground state.", "r²SCAN can give a metal moments that are too large, or that the real one lacks, and can choose the wrong order."], "caution": "The crystal's structure or ground state is in some doubt; see the notes after the results.", "values": {"mean_charges_e": {"Ti": 1.28, "Nb": 0.65, "Mn": -0.48}, "charges_of_unlike_sites_e": {"Mn1": -0.53, "Mn2": -0.47}, "mean_basin_volumes_Å3": {"Ti": 10.9, "Nb": 16.4, "Mn": 14.3}}, "structure": {"cell": {"a": 5.013, "c": 11.648}, "sites": [["Ti", "3a", 0, 0, 0], ["Nb", "3a", 0, 0, 0.2528], ["Mn", "3a", 0, 0, 0.6276], ["Mn", "9b", 0.1669, 0.8331, 0.4606]], "relaxed_in": "r²SCAN", "starting_structure": "a calculated one from the Alexandria database"}, "ground_state": {"method": "r²SCAN", "program": "our DFT code", "energy_above_hull_meV_per_atom": 29, "magnetic_order": "ferrimagnetic", "kind_of_order_is_decided_in_this_method": false}, "notes_on_the_results": {"notes": ["The remaining notes are on the crystal's structure and ground state.", "The crystal's relaxation began in space group F-43m with 6 atoms in the primitive cell, and didn't keep that symmetry.", "The magnetic order is undecided, since the lowest states are too close to rank with confidence."]}, "run_times": {"this_property": ["Our DFT code, r²SCAN single point with Bader charges (6 atoms, 10×10×10 k-mesh, spin-polarised): 2.2 min on 4 vCPUs (AMD EPYC)."]}}